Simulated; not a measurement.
{"formula": "Cr3Rh2Ir3", "space_group": "Immm", "property": "plasma frequency and Fermi velocity", "method": {"name": "r²SCAN", "program": "The DFT code and BoltzTraP2 26.3.1", "known_error": "In our tests on 28 metals, its plasma frequencies missed the measured ones by 13% in the median and were mostly too high, most of all in the magnets Fe and FeSn, at 1.7 and 2.6 times the measured."}, "notes": ["BoltzTraP2 interpolated the bands from 1972 irreducible k-points. The sums over the Fermi surface are at 300 K, without spin–orbit coupling. The plasma frequency is Drude's, unscreened. All electrons are taken to have one mean free path λ, which isn't calculated. Correlations that make electrons heavier are left out.", "These are the figures of the magnetic order that is given, and can change much with that order.", "The remaining notes are on the crystal's structure and ground state.", "r²SCAN puts the magnetic metals Cr, Fe and Co too low in energy beside many of their compounds, so one that has been made can seem unstable, most of all where that element is among its competing phases.", "r²SCAN can give a metal moments that are too large, or that the real one lacks, and can choose the wrong order.", "r²SCAN's large moments on Cr made several metals' volumes over 5% too large in our tests."], "caution": "The crystal's structure or ground state is in some doubt; see the notes after the results.", "values": {"plasma_frequency_eV": 4.41, "rms_fermi_velocity_1e5_m_per_s": 3.86, "resistivity_times_mean_free_path_1e-16_ohm_m2": 10.7, "lowest_plasma_frequency_eV": 3.55, "highest_plasma_frequency_eV": 4.79, "resistivity_times_mean_free_path_along_best_axis_1e-16_ohm_m2": 9.07, "resistivity_times_mean_free_path_along_worst_axis_1e-16_ohm_m2": 16.1, "spin_polarisation_of_current_percent": 18}, "structure": {"cell": {"a": 3.748, "b": 3.8, "c": 15.337}, "sites": [["Cr", "2a", 0, 0, 0], ["Cr", "4j", 0.5, 0, 0.3775], ["Rh", "4i", 0, 0, 0.2514], ["Ir", "2c", 0.5, 0.5, 0], ["Ir", "4j", 0.5, 0, 0.1264]], "relaxed_in": "r²SCAN", "starting_structure": "a calculated one from the Alexandria database"}, "ground_state": {"method": "r²SCAN", "program": "dft", "energy_above_hull_meV_per_atom": 16, "magnetic_order": "ferrimagnetic", "kind_of_order_is_decided_in_this_method": false}, "notes_on_the_results": {"notes": ["The plasma frequency is 4.79 eV along a, 4.78 along b and 3.55 along c, with a root mean square of 4.41.", "The resistivity times λ is 9.07 × 10⁻¹⁶ Ω m² along b, 9.25 along a and 16.1 along c, with a harmonic mean of 10.7.", "The mean plasma frequency is 3.39 eV for the majority spin and 2.82 eV for the minority spin, which add in squares. In these sums the two spins have 0.39 and 0.29 states per eV and atom, with root-mean-square velocities of 3.94 and 3.76 × 10⁵ m/s. With one relaxation time, the current's spin polarisation is 18%, in favour of the majority spin.", "The remaining notes are on the crystal's structure and ground state.", "The magnetic order is undecided, since the lowest states are too close to rank with confidence."]}, "run_times": {"this_property": ["r²SCAN single point with band energies, 11 runs (8 atoms, 800 k-points, spin-polarised): from 20 s (bands at 493 k-points) to 31 s (bands at 320 k-points) on 16 vCPUs (AMD EPYC), summing to 4.5 min.", "BoltzTraP2, band interpolation and Boltzmann transport, 4 runs (8 atoms, 21 bands): from 8 s (128 irreducible k-points) to 27 s (1,972 irreducible k-points) on 4 vCPUs (AMD EPYC), summing to 52 s.", "Together these used 76 vCPU-minutes."]}}